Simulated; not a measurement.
{"formula": "(NH4)2Cu2P6O18·8H2O", "space_group": "P-1", "property": "band gap and magnetic moments under pressure", "method": {"name": "r²SCAN+rVV10, from cells of slightly less and more volume with the shape and atoms relaxed, at 0 K", "program": "dft", "known_error": "In our tests of r²SCAN on nine mostly stiff crystals without moments, the gap's dE/d ln V was on average 1.0 eV from the measured one and its dE/dP 7 meV per GPa, though a soft crystal's error per GPa can be many times that, and those tests say nothing of a magnet's slopes."}, "notes": ["Its molecules, chains or layers are only weakly bound to one another, so the modulus, and any slope per GPa, is rough.", "The remaining notes are on the crystal's structure and ground state.", "r²SCAN binds monovalent Cu in oxides too weakly against divalent Cu and the metal, by about 0.1 eV for each Cu atom in our test against measurement. So it makes Cu₂O unstable against CuO and Cu, though the real one is stable.", "Without a U, the gap in r²SCAN+rVV10 of a compound with moments on an open d shell can be several times too narrow.", "r²SCAN+rVV10 can choose the wrong magnetic order, or give one to a crystal that really has none."], "caution": "Some of these results are doubtful; see the notes after them.", "values": {"gap_slope_with_pressure_meV_per_GPa": 1.1, "gap_slope_with_log_volume_eV": -0.04, "least_direct_gap_slope_with_log_volume_eV": 0.04, "log_moment_slope_with_log_volume": null, "hydrostatic_bulk_modulus_GPa": 35.7}, "structure": {"cell": {"a": 7.33, "b": 9.427, "c": 9.673, "alpha": 61.22, "beta": 68.12, "gamma": 79.68}, "sites": [["N", "2i", 0.1947, 0.1614, 0.32], ["H", "2i", -0.0407, 0.3527, 0.5512], ["H", "2i", 0.1218, 0.1596, 0.6795], ["H", "2i", 0.1568, 0.9687, 0.7322], ["H", "2i", 0.0498, 0.1446, 0.3401], ["H", "2i", 0.1774, 0.4116, 0.4953], ["H", "2i", 0.1663, 0.6193, 0.0951], ["H", "2i", 0.1958, 0.234, 0.3719], ["H", "2i", 0.2619, 0.0531, 0.3706], ["H", "2i", 0.2878, 0.584, 0.213], ["H", "2i", 0.2665, 0.2193, 0.1925], ["H", "2i", 0.3011, 0.9311, 0.1148], ["H", "2i", 0.368, 0.9815, 0.9217], ["Cu", "1a", 0, 0, 0], ["Cu", "1e", 0.5, 0.5, 0], ["P", "2i", 0.2184, 0.3619, 0.8758], ["P", "2i", 0.3177, 0.7045, 0.6922], ["P", "2i", 0.4426, 0.7248, 0.3556], ["O", "2i", 0.0269, 0.2765, 0.9576], ["O", "2i", 0.1395, 0.052, 0.77], ["O", "2i", 0.0985, 0.3216, 0.5259], ["O", "2i", 0.1716, 0.5531, 0.7862], ["O", "2i", 0.1989, 0.8546, 0.6361], ["O", "2i", 0.2597, 0.5418, 0.1481], ["O", "2i", 0.2603, 0.9325, 0.0281], ["O", "2i", 0.293, 0.6157, 0.3838], ["O", "2i", 0.3396, 0.3326, 0.7153], ["O", "2i", 0.3497, 0.3295, 0.9741], ["O", "2i", 0.4188, 0.9021, 0.2536], ["O", "2i", 0.4394, 0.6851, 0.7936], ["O", "2i", 0.4627, 0.6874, 0.5295]], "relaxed_in": "r²SCAN+rVV10", "starting_structure": "a measured one from the Crystallography Open Database"}, "ground_state": {"method": "r²SCAN+rVV10", "program": "dft", "energy_above_hull_meV_per_atom": 20, "band_gap_eV": 1.45, "magnetic_order": "ferromagnetic", "kind_of_order_is_decided_in_this_method": false}, "notes_on_the_results": {"notes": ["With 2% less and more volume (steps of 0.02 in ln V), and the shape and atoms relaxed, in the same magnetic order, the pressure changes by +0.76 and −0.67 GPa, which is a bulk modulus of 35.7 GPa. Each 1% of volume changes a by 0.26%, b by 0.33% and c by 0.14%, and the angles too.", "The r²SCAN+rVV10 gap changes by +2 meV when squeezed and by 0 meV when stretched, so dE/d ln V is −0.04 eV and dE/dP is 1.1 meV per GPa. The two sides differ, so that slope is rough.", "The least direct gap changes by +1 meV when squeezed and by +2 meV when stretched, so its dE/d ln V is 0.04 eV and its dE/dP is −1.1 meV per GPa. The two sides differ, so that slope is rough.", "The moments are too weak for a slope, at 0.036 μB per atom. From the squeezed cell to the stretched one, the integral of the spin density's size is 0.036, 0.036 and 0.036 μB per atom.", "A slope of under 1 eV in the volume is within the method's error, so even its sign is unsure.", "The remaining notes are on the crystal's structure and ground state.", "The crystal's relaxation moved far from the starting structure.", "The magnetic order is undecided, since the lowest states are too close to rank with confidence."]}, "run_times": {"this_property": ["r²SCAN+rVV10 relaxation in a fixed cell, 11 runs (60 atoms, 80 k-points, spin-polarised): from 64 s (1 step) to 5.5 min (7 steps) on 16 vCPUs (Intel Xeon), summing to 45 min.", "r²SCAN+rVV10 single point with band energies, 3 runs (60 atoms, 80 k-points, bands at 65 k-points, spin-polarised): 73 s to 3.5 min each on 16 vCPUs (Intel Xeon), summing to 6.2 min.", "Together these used 14 vCPU-hours."]}}